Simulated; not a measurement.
{"material": "amorphous Si₆₅Na₂₂Ba₁₃ oxide", "family": "silicate glasses and oxynitrides", "design": {"base": "Si", "second": "Na", "second_percent": 22, "third": "Ba", "third_percent": 13, "fourth": null, "fourth_percent": 0, "nitrogen": 0}, "nominal_atomic_percent": {"Ba": 5.12, "Na": 8.66, "O": 60.63, "Si": 25.59}, "method": "The learned potential PET-MAD-S 1.6 cooled 6 melts of about 99 atoms (starting temperature 3700 to 4200 K) at 81 to 93 K/ps, with its pressure corrected to DFT's, to 45% of their starting temperature, and then to 300 K in a few ps. r²SCAN+rVV10 then relaxed each glass's atoms and volume at 0 K. Springs kept the hot anions from pairing. So fast a quench leaves more disorder than a real glass has, and the composition may really crystallise or unmix. VASP then calculated the cells in r²SCAN+rVV10 at one k-point, without spin. A cell counts as relaxed if no force is over 0.15 eV/Å. A learned potential proposes how the ions follow a strain or a field, and directions in which it slides are pinned. That can leave one cell's modulus a fifth too high. The moduli are Voigt's averages, an upper bound. Neighbours are counted within 1.32 times the cation's usual distance to its three nearest anions, and their means are over the cations. The mean bond length averages each kind of bond's median. The formation energy is from the elements' crystals and molecules, whose runs had their own cutoff and k-meshes, with no correction. The electrons' responses are plain r²SCAN's. The spectrum is of independent electrons on a finer mesh, with the empty bands raised by HSE06's shift. Tauc's line is fitted where α is 30,000 to 200,000 per cm, and no gap is given where it ends well below the cells' lowest transitions. The index is at 633 nm, from ε∞ in a finite field, with that spectrum's dispersion.", "check_against_measurements": {"summary": "Against measurements on dense films and bulk glasses of oxides and oxynitrides, this method's mean error, and its root-mean-square error in a change, were: density 1% low and 5% (45 cases); Young's modulus 18% low and 21% (29 cases); index 1% high and 3% (34 cases); dielectric constant κ 3% low and 37% (76 cases); Tauc gap 13% low and 23% (31 cases, and 1 with no value). Over amorphous materials of all sorts, they were 1% high and 2% for 50 bond lengths, and 1% high and 13% for 53 coordination numbers. No formation energy or thermal conductivity was compared.", "properties": {"density": {"bar": "met", "least_change_taken_as_resolved": "12%"}, "Young's modulus": {"bar": "missed, with an error in a change of 21% (23% among films), against a bar of 11% and 64% for predicting no change", "least_change_taken_as_resolved": "26%"}, "refractive index": {"bar": "missed, with an error in a change of 4.1% among films, against a bar of 3.5% and 19% for predicting no change", "least_change_taken_as_resolved": "7%"}, "dielectric constant κ": {"bar": "missed, with an error in a change of 37% (45% among films), against a bar of 15% and 90% for predicting no change", "least_change_taken_as_resolved": "57%"}, "Tauc gap": {"bar": "missed, with an error in a change of 23%, against a bar of 9% and 39% for predicting no change", "least_change_taken_as_resolved": "26%"}, "mean bond length": {"bar": "missed, with an error in a change of 2.7% among films, against a bar of 2% and 22% for predicting no change", "least_change_taken_as_resolved": "4%"}, "mean coordination number": {"bar": "missed, with an error in a change of 13% (15% among films), against a bar of 10% and 69% for predicting no change", "least_change_taken_as_resolved": "17%"}}}, "density_g_per_cm3": {"mean": 2.851, "standard_error": 0.01, "cells": 6}, "youngs_modulus_gpa": {"mean": 50.341, "standard_error": 1.986, "cells": 5}, "refractive_index": {"mean": 1.531, "standard_error": 0.003, "cells": 4}, "static_dielectric_constant": {"mean": 6.049, "standard_error": 0.129, "cells": 4}, "tauc_gap_ev": {"mean": 5.953, "standard_error": 0.126, "cells": 4}, "mean_coordination": {"mean": 4.611, "standard_error": 0.063, "cells": 6}, "mean_bond_length_angstrom": {"mean": 2.044, "standard_error": 0.011, "cells": 6}, "formation_energy_ev_per_atom": {"mean": -2.928, "standard_error": 0.007, "cells": 6}, "reuss_lower_bound_on_youngs_modulus_gpa": 43.903, "neighbours": {"Ba": {"O": {"number": 6.8, "median_distance_angstrom": 2.77}}, "Na": {"O": {"number": 5.096, "median_distance_angstrom": 2.435}}, "O": {"Ba": {"number": 0.567, "median_distance_angstrom": 2.77}, "Na": {"number": 0.736, "median_distance_angstrom": 2.435}, "Si": {"number": 1.694, "median_distance_angstrom": 1.632}}, "Si": {"O": {"number": 4.013, "median_distance_angstrom": 1.632}}}, "spectrum": {"note": "Near and below the gap it includes the defect states that so fast a quench leaves.", "photon_energy_ev": [5.0, 5.5, 6.0, 6.5, 7.0, 7.5, 8.0, 8.5, 9.0], "epsilon_2": [0.0, 0.006, 0.033, 0.094, 0.189, 0.281, 0.502, 0.763, 1.094]}, "notes_on_the_results": {"remarks": ["Cell 2 gave no elastic constants. They came out unstable, which this method's noise can cause.", "HSE06's highest filled and lowest empty levels at Γ, which may be a defect's, lie 5.27, 5.52, 5.32, 5.07 eV apart in the cells. It puts the six levels on each side of the gap 1.03 eV further apart, on average, than r²SCAN does.", "Tauc's line is fitted to the cells' mean r²SCAN spectrum of independent electrons, raised by that much, where α is 30,000 to 200,000 cm⁻¹. α first reaches 10,000 cm⁻¹ at 6.20 eV and 100,000 cm⁻¹ at 7.90 eV.", "The cells' own indices are 1.529, 1.530, 1.539, 1.526, and those cells' mean density is 2.844 g/cm³."]}, "run_times": ["melt and quench on the learned potential PET-MAD-S 1.6 (with VASP's single points, to correct its pressure), 6 runs (97 to 103 atoms): 6,855 to 7,268 s each on 4 vCPUs (AMD EPYC).", "r²SCAN+rVV10 relaxation in VASP, 6 runs (97 to 103 atoms): 733 to 5,007 s each on 16 vCPUs (AMD EPYC, Intel Xeon).", "r²SCAN response to a field in VASP, 4 runs (97 to 103 atoms): 869 to 2,387 s each on 16 vCPUs (AMD EPYC, Intel Xeon).", "r²SCAN response to a field in VASP (again, by damped steps, as the Born charges had missed their sum rule), 2 runs (97 atoms): 1,103 to 3,119 s each on 16 vCPUs (AMD EPYC, Intel Xeon).", "r²SCAN+rVV10 force constants in VASP, 4 runs (97 to 103 atoms): 839 to 1,361 s each on 16 vCPUs (AMD EPYC, Intel Xeon).", "r²SCAN+rVV10 elastic constants in VASP, 5 runs (97 to 103 atoms): 1,803 to 2,323 s each on 16 vCPUs (AMD EPYC, Intel Xeon).", "HSE06 levels in VASP, 4 runs (97 to 103 atoms): 129 to 277 s each on 16 vCPUs (AMD EPYC, Intel Xeon).", "r²SCAN optical spectrum in VASP, 4 runs (97 to 103 atoms): 404 to 1,097 s each on 16 vCPUs (AMD EPYC, Intel Xeon).", "r²SCAN+rVV10 elastic constants in VASP, with no result: 1,615 s on 16 vCPUs (AMD EPYC)."]}